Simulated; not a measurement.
{"formula": "PbLa3VO8", "space_group": "Cmcm", "property": "band gap", "method": {"name": "HSE06, without phonons or spin–orbit coupling, but for the values that name the coupling", "program": "dft", "known_error": "In our tests on 25 oxides of early transition metals to which it gave 2 to 4 eV, HSE06 missed the measured gap, mostly an edge of absorption, by 0.4 eV on average, and was usually too wide."}, "notes": ["HSE06's band edges were sought on its k-mesh, at points where the ground state's bands lie at or near their edges, and where its own levels pointed to a narrower gap. So a place that symmetry doesn't fix is usually taken from those bands, and is only rough.", "The change that spin–orbit coupling makes to the gap is from HSE06 made self-consistent with it.", "Coordinates of k are in the reciprocal axes of the conventional cell."], "values": {"band_gap_eV": 3.9, "gap_type": "indirect", "valence_top_at": "near k = (0.33, 0, 0)", "conduction_bottom_at": "zone-boundary point k = (0, 0, 0.5)", "least_direct_gap_eV": 4.02, "least_direct_gap_at": "near k = (0.49, 0.13, 0.45)", "band_gap_with_spin_orbit_eV": 3.89, "least_direct_gap_with_spin_orbit_eV": 3.98}, "structure": {"cell": {"a": 5.879, "b": 17.956, "c": 7.913}, "sites": [["Pb", "4c", 0, 0.2103, 0.25], ["La", "4c", 0, 0.0067, 0.25], ["La", "8f", 0, 0.3954, 0.5115], ["V", "4c", 0, 0.8133, 0.25], ["O", "8e", 0.2577, 0, 0], ["O", "8f", 0, 0.2404, 0.5742], ["O", "8g", 0.234, 0.8727, 0.25], ["O", "8g", 0.2479, 0.118, 0.25]], "relaxed_in": "r²SCAN", "starting_structure": "a measured one from the Crystallography Open Database"}, "ground_state": {"method": "r²SCAN", "program": "dft", "energy_above_hull_meV_per_atom": 0, "band_gap_eV": 2.98, "band_gap_with_spin_orbit_eV": 2.99, "magnetic_order": "none"}, "run_times": {"this_property": ["HSE06 single point with band energies, 2 runs (26 atoms): 36 s (15 k-points, bands at 3 k-points) and 53 s (36 k-points, bands at 6 k-points) on 16 vCPUs (AMD EPYC).", "HSE06+SOC single point with band energies (26 atoms, 15 k-points, bands at 3 k-points): 4.8 min on 8 vCPUs (AMD EPYC).", "Together these used 62 vCPU-minutes."]}}